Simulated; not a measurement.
{"formula": "La3Sb2S", "space_group": "Fddd", "property": "electric field gradients and quadrupole couplings", "method": {"name": "r²SCAN+rVV10", "program": "dft", "known_error": "In our tests on 74 crystals, 83 quadrupole couplings of various elements lay typically 10% from the measured ones, and within 25% four times in five, though small ones can be far off."}, "notes": ["The gradients are for atoms at rest. Vzz is the tensor's principal value of largest size. A coupling is the size of eQVzz/h, for the isotope's tabulated quadrupole moment Q (Stone, IAEA, INDC(NDS)-0833, 2021). A site's number counts its element's sites in the structure's order.", "Spin–orbit coupling is left out, which can move the gradients at and beside Sb. In our tests it moved some heavy elements' by next to nothing, and Bi's in Bi₂Se₃ by over half."], "caution": "Some of these results are doubtful; see the notes after them.", "values": {"sites": {"La1": {"Vzz_1e21_V_per_m2": -5.2, "asymmetry": 0.31, "isotope": "139La", "quadrupole_coupling_size_MHz": 25.9, "highest_NQR_line_MHz": 5.5}, "La2": {"Vzz_1e21_V_per_m2": -4.92, "asymmetry": 0.35, "isotope": "139La", "quadrupole_coupling_size_MHz": 24.5, "highest_NQR_line_MHz": 5.18}, "Sb1": {"Vzz_1e21_V_per_m2": -1.61, "asymmetry": 0.19, "Vzz_axis": "at 42° to its shortest bond (to La)", "isotope": "121Sb", "quadrupole_coupling_size_MHz": 21.1, "highest_NQR_line_MHz": 6.28}, "Sb2": {"Vzz_1e21_V_per_m2": 1.2, "asymmetry": 0.24, "Vzz_axis": "at 60° to its shortest bond (to La)", "isotope": "121Sb", "quadrupole_coupling_size_MHz": 15.7, "highest_NQR_line_MHz": 4.66}, "S": {"Vzz_1e21_V_per_m2": -0.65, "asymmetry": 0.43, "isotope": "33S", "quadrupole_coupling_size_MHz": 1.09, "highest_NQR_line_MHz": 0.559}}}, "structure": {"origin_choice": 2, "cell": {"a": 8.934, "b": 12.644, "c": 26.789}, "sites": [["La", "16e", 0.3607, 0.125, 0.125], ["La", "32h", 0.1188, 0.3696, 0.2109], ["Sb", "16g", 0.125, 0.125, 0.3765], ["Sb", "16g", 0.125, 0.125, 0.5434], ["S", "16g", 0.125, 0.125, 0.0415]], "relaxed_in": "r²SCAN+rVV10", "starting_structure": "a calculated one from the Alexandria database"}, "ground_state": {"method": "r²SCAN+rVV10", "program": "dft", "energy_above_hull_meV_per_atom": 32, "magnetic_order": "none"}, "notes_on_the_results": {"notes": ["At Sb1, a coarser mesh of k-points changes the gradient by 11%.", "At Sb2, a coarser mesh of k-points changes the gradient by 14%.", "By Löwdin's projections, Sb1's p orbital along the axis of Vzz holds 1.29 electrons, and the two across it 1.29 each on average; Sb2's p orbital along the axis of Vzz holds 1.29 electrons, and the two across it 1.29 each on average. These counts move charge from anions to cations, so they compare only between sites with like neighbours, and to about 0.03 electron. In our tests an imbalance of under 0.2 electron followed the gradient poorly.", "At La1, La2 and S, a coarser mesh of k-points may change the gradient by up to a quarter, or by 0.04 × 10²¹ V/m² where it is small."]}, "run_times": {"this_property": ["r²SCAN+rVV10 single point with electric field gradients, 2 runs (24 atoms): 32 s (252 k-points) and 49 s (135 k-points) on 16 vCPUs.", "r²SCAN+rVV10 single point (24 atoms, 135 k-points): 45 s on 16 vCPUs (AMD EPYC).", "Together these used 34 vCPU-minutes."]}}